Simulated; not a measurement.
{"formula": "Cu2HgSiSe3S", "space_group": "Cm", "property": "point defect", "of": {"defect": "F on Se's site", "site": ["Se", "2a", 0.6435, 0, 0.2122]}, "method": {"name": "DD-RSH-CAM supercell at one k-point, with the atoms held where r²SCAN left them after a search in PBEsol, and corrected for its size", "program": "VASP 6.6.1, with our DFT code for the band gap and the permittivities, our DFT code for the step to the valence-band top, and pydefect 0.10.1 for the correction", "known_error": "Seventeen donors' levels were 0.19 eV from measured ones on average, but the six deeper than 0.1 eV were 0.4 off and the worst 1.7. Any check of this hybrid's levels against measurement, here or in the notes, used r²SCAN's step from the supercell's highest filled level to the valence-band top. None was repeated with the hybrid's own step, which is used here. That step is calculated in our DFT code, and is taken to be the same in VASP."}, "notes": ["Those differ slightly, which adds to the error of any difference between the runs, and can by itself fail a check.", "Only the nearest neighbours are listed, so longer bonds may be left out.", "The remaining notes are on the crystal's structure and ground state.", "r²SCAN puts Cu's and Ag's filled d levels too high, so such a compound's gap is typically 0.6 to 1.1 eV too narrow, and can close."], "caution": "Some of these results are doubtful; see the notes after them.", "structure": {"cell": {"a": 8.026, "b": 8.051, "c": 6.669, "beta": 126.51}, "sites": [["Cu", "4b", 0, 0.2351, 0], ["Hg", "2a", 0.501, 0, 0.4883], ["Si", "2a", 1.0006, 0, 0.4774], ["Se", "2a", 0.6435, 0, 0.2122], ["Se", "4b", 0.1289, 0.2204, 0.7511], ["S", "2a", 0.0912, 0, 0.2314]], "relaxed_in": "r²SCAN", "starting_structure": "a calculated one from the Open Quantum Materials Database"}, "values": {"host_band_gap_eV": 1.44, "stable_charges": [1, -1], "transition_levels": [{"charges": "+1/-1", "above_valence_band_eV": 1.23, "below_conduction_band_eV": 0.21}]}, "ground_state": {"method": "r²SCAN", "program": "our DFT code", "energy_above_hull_meV_per_atom": 11, "magnetic_order": "none"}, "notes_on_the_results": {"notes": ["Charges from +1 to −1 were calculated, in a supercell of 48 atoms whose images lie 10.5 Å apart. There, at one mean-value k-point, away from Γ, VASP relaxed 13 defect structures with PBEsol, and then, with r²SCAN, the best at each charge that the defect held. A relaxation stops, often at its first step in the second functional, once it is predicted to gain under 4 meV more in the first or 8 meV in the second, and that gain is counted. One that runs out of steps may have up to 50 meV left. The size correction (after Kumagai and Oba) uses a static permittivity of 11.7 to 16.2 by axis, from our DFT code's perturbation theory with r²SCAN. That functional gives this crystal a direct gap of only 0.37 eV, so the permittivity is a rough one, from a coarse k-mesh that avoids the points of high symmetry. Of two sites it is on the one that is lowest at a charge of +1, by 0.11 eV in PBEsol. Its other charges were started only there, and on another site its levels may differ.", "VASP then ran DD-RSH-CAM on three of the defect's structures and on the perfect cell, with the atoms held. Those are the states that were stable in r²SCAN or might become so, and the hybrid hasn't tested any other charge. The valence-band top is the perfect cell's highest level, moved by DD-RSH-CAM's own step from its k-point to the true top, and the gap of 1.4 eV is DD-RSH-CAM's by our DFT code. These values leave out spin–orbit coupling, which narrows the ground state's gap by 0.02 eV. The step from the perfect cell's highest filled level to the valence-band top is 0.29 eV, by two DD-RSH-CAM runs in our DFT code on r²SCAN's structures: the perfect supercell at its one k-point, and the crystal's own cell on a k-mesh. Having only one k-point shifts that level, usually downwards through the exact exchange, and counting the step from it cancels that error. DD-RSH-CAM's share of exact exchange falls from 100% at short range to 10% at long range, which is the inverse of the crystal's electronic permittivity, and is half way between at 0.4 Å. In our tests DD-RSH-CAM gives Cu₂O its measured gap, but makes those of CuCl, CuBr and CuI 0.5 to 0.8 eV too wide.", "As the Fermi level rises through the gap, the defect's charge goes from +1 to −1. (+1/−1) lies 1.23 eV above the valence-band top and 0.21 eV below the conduction-band bottom. It takes more than one electron at once (negative U), and there the charge 0 lies 0.20 eV higher by a hydrogen-like estimate.", "Counting from the valence-band top, the study from r²SCAN's energies, in HSE06's gap of 1.1 eV, has (+1/−1) at 0.89 eV. That puts (+1/−1) 0.19 eV below HSE06's conduction-band bottom.", "At a charge of +1, it has 1 Si at 1.61 Å, where Se had 1 Si at 2.30 Å, 2 Cu at 2.44 Å and 1 Hg at 2.68 Å (of which 2 Cu are now 3.46 to 3.54 Å away and 1 Hg is now 3.47 Å away), and lies 0.8 Å off the site. At a charge of −1, it has 1 Si at 1.61 Å and 1 Hg at 2.62 Å, where Se had 1 Si at 2.30 Å, 2 Cu at 2.44 Å and 1 Hg at 2.68 Å (of which 2 Cu are now 3.31 to 3.37 Å away), and lies 1.1 Å off the site, and one Hg atom has moved 1.6 Å towards the defect's site.", "At a charge of −1, DD-RSH-CAM leaves a force of 0.8 eV/Å, net of any in the perfect cell, on an atom, so that state might gain up to some tenths of an eV by relaxing."]}, "run_times": {"this_property": ["Our DFT code, r²SCAN DFPT permittivity and Born charges with their ground state (8 atoms, 245 k-points, further k-points of its own for the field's response): 2.2 min on 16 vCPUs (AMD EPYC).", "Our DFT code, RPA@r²SCAN dielectric matrix at one q-point with its ground state (8 atoms, 4 k-points, 722 empty bands, 150 eV screening cutoff): 21 s on 16 vCPUs (AMD EPYC).", "Our DFT code, DD-RSH-CAM single point (8 atoms, 100 k-points): 1.8 min on 16 vCPUs (AMD EPYC).", "Our DFT code, DD-RSH-CAM's screened stand-in single point with band energies (8 atoms, 100 k-points, bands at 3 k-points): 2.1 min on 16 vCPUs (AMD EPYC).", "Our DFT code, r²SCAN single point (8 atoms, 60 k-points): 10 s on 4 vCPUs (AMD EPYC).", "Our DFT code, HSE06 single point with band energies (8 atoms, 100 k-points, bands at 3 k-points): 93 s on 16 vCPUs (AMD EPYC).", "Our DFT code, r²SCAN single point with band energies (8 atoms, 5×5×5 k-mesh, bands at 4 k-points): 16 s on 4 vCPUs (AMD EPYC).", "Our DFT code, r²SCAN DFPT permittivity and Born charges with their ground state (8 atoms, 60 k-points): 2.7 min on 16 vCPUs (AMD EPYC).", "Our DFT code, r²SCAN DFPT Γ-point phonons with their ground state (8 atoms, 60 k-points): 16 min on 16 vCPUs (AMD EPYC).", "pydefect, finite-size charge corrections, 14 runs: 2 to 4 s each on 4 vCPUs, summing to 37 s.", "Our DFT code, DD-RSH-CAM single point of the perfect supercell for the step to the valence-band top (48 atoms, 1 k-point): 37 s on 16 vCPUs (Intel Xeon).", "Our DFT code, DD-RSH-CAM single point with band edges for the step to the valence-band top (8 atoms, 125 k-points): 49 s on 16 vCPUs (Intel Xeon).", "Its runs, timed or not, include those on the perfect crystal, and the semilocal search for the defect's structures."]}}